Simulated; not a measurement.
{"formula": "Na4Co3PaO8", "space_group": "C2/m", "property": "Bader charges", "method": {"name": "r²SCAN+U (U = 2.3 eV on Co), with Bader's analysis of the density", "program": "our DFT code", "known_error": "In our tests on over 100 crystals, our DFT code's and VASP's mean charges of an element differed by 0.01 e in the median, and by about 0.3 e at most, in perchlorates, where our DFT code's match a calculation with all the electrons."}, "notes": ["Sites are numbered by element in the order of the structure's list, and are given only where an element's atoms differ by 0.05 e or more.", "A Bader charge is not an oxidation state: in a salt it's usually smaller, and in an alloy it also counts how the atoms share the space.", "Our own script averages the atoms' charges, and gives any maximum of the density on a bond between two like atoms of a non-metal or metalloid to those atoms.", "The values leave out spin–orbit coupling.", "The remaining notes are on the crystal's structure and ground state.", "Few compounds of Pa have been made, so a missing competing phase is likelier than usual.", "In our tests on oxides, the gap in r²SCAN with a U missed measured ones by 0.5 eV on average, and was about as often too wide as too narrow.", "r²SCAN+U can choose the wrong magnetic order, or give one to a crystal that really has none.", "With a U, an order of the d orbitals can distort a crystal far more than it really does."], "caution": "The crystal's structure or ground state is in some doubt; see the notes after the results.", "structure": {"cell": {"a": 10.809, "b": 6.322, "c": 6.545, "beta": 123.57}, "sites": [["Na", "2a", 0, 0, 0], ["Na", "2b", 0, 0.5, 0], ["Na", "4e", 0.25, 0.25, 0], ["Co", "2c", 0, 0, 0.5], ["Co", "4f", 0.25, 0.25, 0.5], ["Pa", "2d", 0, 0.5, 0.5], ["O", "4i", 0.2105, 0, 0.6786], ["O", "4i", 0.259, 0, 0.2844], ["O", "8j", 0.0081, 0.2513, 0.2771]], "relaxed_in": "r²SCAN+U (U = 2.3 eV on Co)", "starting_structure": "a calculated one from the Alexandria database"}, "values": {"mean_charges_e": {"Na": 0.86, "Co": 1.45, "Pa": 2.81, "O": -1.33}, "charges_of_unlike_sites_e": {"Co1": 1.64, "Co2": 1.35}, "mean_basin_volumes_Å3": {"Na": 7.9, "Co": 9.2, "Pa": 14.9, "O": 14.0}}, "ground_state": {"method": "r²SCAN+U", "program": "our DFT code", "energy_above_hull_meV_per_atom": 54, "magnetic_order": "ferrimagnetic", "kind_of_order_is_decided_in_this_method": false}, "notes_on_the_results": {"notes": ["The remaining notes are on the crystal's structure and ground state.", "The crystal's relaxation began in space group R-3m with 16 atoms in the primitive cell, and didn't keep that symmetry.", "Against the structure on which the magnetic orders were first compared, the lowest one's relaxation strains the crystal by up to 1.0% and shifts atoms by up to 0.17 Å."]}, "run_times": {"this_property": ["Our DFT code, r²SCAN+U single point with Bader charges (16 atoms, 1,296 k-points, spin-polarised): 4.3 min on 16 vCPUs (Intel Xeon)."]}}